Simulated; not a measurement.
{"formula": "Ba3Fe10SnO20", "space_group": "C2/m", "property": "orbital make-up of the electronic states", "method": {"name": "r²SCAN+U (U = 2.5 eV on Fe), with Löwdin's projections of the states", "program": "our DFT code", "known_error": "In our tests on eleven compounds of Cr to Ni, VASP's U, which acts on other orbitals than our DFT code's, gave the d states 1 to 9 points more of the valence edge, in one made the lowest empty state another band's, and moved the d states' centre up by up to 0.4 eV and the anion's p down by up to 0.6 in the five where those were compared, while another choice of orbitals often changes a share by 10 to 60% of itself."}, "notes": ["Our DFT code projects the states on free atoms' orbitals, made orthogonal by Löwdin's method, and our own script averages over energy, so counts and shares are approximate.", "A shell's centre is the mean energy of the middle 80% of its filled states, over all its element's atoms, and its marks are the means around their 10% and 90% points. Its count includes its share of the bonds, so a formally empty shell has one too.", "What a shell has below the lowest energy that is counted, as in the 2s bands of N, O and F, is left out, so its count can be short.", "Energies are from the valence-band top, and states are counted down to −12 eV, or −17 for Ba 5p and Sn 5s. A shell may have gaps between its marks, so its centre is a mean and needn't be a level. Weight in a distant band can pull a mark far out, and the centre too.", "The U lowers the filled states of the shell that it acts on and raises the empty ones, so these figures depend on its size.", "The shares of the highest filled and the lowest empty state are means over any states that are degenerate with them. Those within 0.3 eV can differ, since a flatter band nearby can outweigh that state.", "The rest of the states lies in shells that aren't named, such as most elements' outer s, or in no orbital, as between the atoms. Most metals' empty p shells aren't projected on, so their neighbours' counts and shares take in part of that weight.", "The empty d shell of Ba is projected on for the shares, and not for the counts.", "The d shell of Ba is wide enough to take in part of the neighbours' states, so its weight in the filled states can be too high.", "These states are calculated without spin–orbit coupling, which would split Ba 5p and Sn 5p.", "The remaining notes are on the crystal's structure and ground state.", "In our tests on oxides, the gap in r²SCAN with a U missed measured ones by 0.5 eV on average, and was about as often too wide as too narrow.", "r²SCAN+U can choose the wrong magnetic order, or give one to a crystal that really has none."], "values": {"filled_shells": {"Ba 5p": {"electrons_per_atom": 5.9, "centre_eV": -10.85, "lower_mark_eV": -11.0, "upper_mark_eV": -10.4}, "Fe 3d": {"electrons_per_atom": 5.7, "centre_eV": -4.97, "lower_mark_eV": -6.5, "upper_mark_eV": -1.2}, "Sn 5s": {"electrons_per_atom": 0.6, "centre_eV": -6.28, "lower_mark_eV": -7.1, "upper_mark_eV": -4.8}, "Sn 5p": {"electrons_per_atom": 0.9, "centre_eV": -4.0, "lower_mark_eV": -6.3, "upper_mark_eV": -2.0}, "O 2p": {"electrons_per_atom": 5.2, "centre_eV": -2.44, "lower_mark_eV": -5.4, "upper_mark_eV": -0.6}}, "shares_within_0.3_eV_of_the_valence_band_top_percent": {"O 2p": 78, "Fe 3d": 19, "Ba 5d": 1, "the rest": 3}, "shares_within_0.3_eV_of_the_conduction_band_bottom_percent": {"Fe 3d": 91, "O 2p": 6, "the rest": 1}, "shares_of_the_highest_filled_state_percent": {"O 2p": 76, "Fe 3d": 20, "Ba 5d": 1, "the rest": 3}, "shares_of_the_lowest_empty_state_percent": {"Fe 3d": 92, "O 2p": 4, "Sn 5s": 1, "Ba 5d": 1, "the rest": 1}}, "structure": {"cell": {"a": 16.153, "b": 11.904, "c": 5.256, "beta": 107.84}, "sites": [["Ba", "2a", 0, 0, 0], ["Ba", "4i", 0.28, 0, 0.2674], ["Fe", "4h", 0, 0.3635, 0.5], ["Fe", "8j", 0.1386, 0.2834, 0.166], ["Fe", "8j", 0.1443, 0.1375, 0.6576], ["Sn", "2b", 0, 0.5, 0], ["O", "4i", 0.0988, 0, 0.5167], ["O", "4i", 0.4351, 0, 0.6055], ["O", "8j", 0.0741, 0.3782, 0.8863], ["O", "8j", 0.0833, 0.2548, 0.4279], ["O", "8j", 0.1416, 0.1426, 0.0104], ["O", "8j", 0.24, 0.3607, 0.3252]], "relaxed_in": "r²SCAN+U (U = 2.5 eV on Fe)", "starting_structure": "a calculated one from the Materials Project"}, "ground_state": {"method": "r²SCAN+U", "program": "our DFT code", "energy_above_hull_meV_per_atom": 15, "magnetic_order": "antiferromagnetic"}, "notes_on_the_results": {"notes": ["The highest energy at which Ba 5p holds most of the states is −10.69 eV, and the next band begins 3.55 eV above that."]}, "run_times": {"this_property": ["Our DFT code, r²SCAN+U single point with density of states, 2 runs (68 atoms, 45 k-points, 220-point k-mesh for the density of states, spin-polarised): 15 to 17 min each on 16 vCPUs (AMD EPYC).", "Of these, the runs added for the analysis of the shells (methods run: r²SCAN+U) used 4.0 vCPU-hours.", "Of these, the runs added for the analysis of the band edges (methods run: r²SCAN+U) used 4.6 vCPU-hours.", "A calculation may also rest on runs that weren't added for it."]}}